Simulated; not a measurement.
{"fragment": "Al(CH3CH(CH2)CH3)Cp", "formula": "AlC9H14", "abbreviations": {"CH3CH(CH2)CH3": "isobutyl, C4H9", "Cp": "cyclopentadienyl, C5H5"}, "face": "CoAl(110)", "about": "Part of a network of reactions for the thermal atomic layer deposition of CoAl on itself. The slab was cut from the crystal at rev-vdW-DF2's lattice (a = 2.839 Å), and is 6.2 Å thick, with its lowest 50% of atoms held and Al and Co outermost. It's the face that NiAl and RhAl have lowest in rev-vdW-DF2, and its surface energy is 5% above that of CoAl's own lowest, (210), at the middle of the film's range of chemical potentials. In rev-vdW-DF2's tests of this slab with Cl, CO and an adatom, a finer k-mesh than the energies' moved an energy of adsorption by up to 0.02 eV (0.8%), a wider cell (where the site was the same) by 0.006 eV (0.3%), and more held layers by 0.04 eV (1.9%), where the percentages are of those energies' mean size. The clean slab has no moment in rev-vdW-DF2, but r²SCAN+rVV10 has a magnetic state that is 41 meV an atom lower, which isn't used.", "method": "Plane-wave PAW DFT. rev-vdW-DF2 made the structures and vibrations, from starts that learned potentials proposed, and r²SCAN+rVV10, optB88-vdW and RPBE are single points on those structures. optB88-vdW is close kin to rev-vdW-DF2, so their agreement shows little, and RPBE has no dispersion, so it binds large fragments too weakly. A star marks what is adsorbed. Each fragment is alone in its cell on a clean face, where a film that grows is crowded and rough. Energies are electronic, with no zero-point energy unless they say so. The slab is Al56Co56, with its lowest 56 atoms held, in a cell of 1.60 nm² by 25 Å, with a dipole correction. Its k-mesh is 2×2 shifted for structures and 2×2 shifted for energies, which are extrapolated from a Gaussian smearing of 0.2 eV. Each energy had a search for lower electronic states. rev-vdW-DF2's also tested for a magnet, and the other methods have spin only where it found one. Free molecules and solids were relaxed in rev-vdW-DF2 too, in cells and meshes of their own, and each method has one cutoff for them and the slab. Atoms count as bonded within 1.22 times the sum of their covalent radii plus 0.1 Å, and hollows of different stacking aren't told apart. Wavenumbers are with the slab held still, so by the reduced mass the stretch of a bond to one of its atoms is too low, by up to about half where that atom is much the lighter.", "search": "The learned potential PET-MAD relaxed 112 starts, which were made by docking it at random sites. It then tried 96 changes to the lowest. Another learned potential relaxed 144 more starts. DFT relaxed 2 of the proposed structures.", "known_errors": ["Against 9 binding energies of H, O and small molecules on Ru, Rh and Ir, derived from measurements, the mean absolute error was 0.33 eV (29% of the mean size) in rev-vdW-DF2, 0.49 (43%) in r²SCAN+rVV10, 0.33 (29%) in optB88-vdW and 0.29 (25%) in RPBE. In rev-vdW-DF2, all of them were too strong. RPBE's error is mostly that of NH₃ and two alkanes, which it binds too weakly or not at all. In rev-vdW-DF2, 7 differences between them of over 0.2 eV (0.61 on average) were 25% off, and 100% had the right sign. So rev-vdW-DF2 missed our pass mark (0.2 eV and 25%, with differences under 50% off and 85% right in sign). Trends between faces are barely tested. No measured case had a halogen, a precursor or a large ligand, or was on Mo or a compound.", "In all 26 whole reactions that were checked against tabulated enthalpies (of metal halides, carbonyls and RuO₄), all four methods put the way from the gaseous precursor to the film too far uphill, by a mean 1.6 to 1.9 eV a molecule (47% to 57% of the mean size). Their spread doesn't show this error, and how it's shared among the steps is unknown.", "A random 75 early fragments were searched again, about three times as hard and from another seed. In rev-vdW-DF2 that found a state over 0.1 eV lower (3% of a mean formation energy) in 6 of them, by at most 0.8 eV. The larger ones among them had had about 50 to 65 starts on PET-MAD, where later ones have 112."], "first_starts_that_became_something_else_on_PET-MAD": {"Al(cyclo[CCHCHCHCH])(CH3CH(CH2)CH3)* + H*": 2, "Al(Cp)* + CH3CH(CH2)CH3*": 2}, "formation_energy_eV": {"reaction": "Al(solid) + 9 CH4(g) → Al(CH3CH(CH2)CH3)(Cp)* + 11 H2(g)", "rev-vdW-DF2": 5.36, "r²SCAN+rVV10": 5.99, "optB88-vdW": 5.39, "RPBE": 8.36, "range": "3.00 eV, 48% of their mean size (0.63 eV without RPBE)", "signs": "agree"}, "in_rev-vdW-DF2": {"bonded": "Al to 2 Al and 2 Co; C to 1 Al and 1 Co (×2); C to 1 Co (×2); C to 1 Al", "bonds_to_the_slab_Å": {"Al1–Co(s)": [2.45, 2.46], "Al1–Al(s)": [2.56, 2.9], "C15–Co(s)": [2.09], "C15–Al(s)": [2.46], "C17–Co(s)": [2.07], "C19–Al(s)": [2.23], "C21–Co(s)": [2.07], "C23–Co(s)": [2.09], "C23–Al(s)": [2.47]}, "own_bonds_Å": {"Al1–C2": 1.99, "C2–C5": 1.54, "C5–C7": 1.53, "C5–C11": 1.53, "C15–C17": 1.45, "Al1–C19": 2.24, "C17–C19": 1.52, "C19–C21": 1.51, "C15–C23": 1.5, "C21–C23": 1.45}, "bader_charge_e": -0.32, "bader_charges_e": {"Al1": 1.81, "C2": -0.66, "C5": 0.09, "C7": 0.02, "C11": 0.02, "C15": -0.26, "C17": -0.19, "C19": -0.69, "C21": -0.19, "C23": -0.26}, "work_function_eV": {"clean": 5.01, "with_it": 4.44}, "d_band_centre_of_the_bonded_atoms_when_clean_eV": -0.72, "largest_move_of_a_slab_atom_Å": 0.14, "wavenumbers_cm-1": "25 37 61 87 113 138 146 172 218 222 232 249 295 299 348 351 367 386 481 526 562 587 660 724 732 788 832 833 838 898 907 911 937 939 943 950 967 994 1008 1025 1030 1146 1153 1162 1180 1205 1243 1288 1290 1313 1314 1343 1360 1389 1426 1435 1445 1453 2870 2888 2900 2903 2913 2939 2968 2978 2994 3000 3027 3033 3040 3045", "poses_and_their_eV_above_it_on_the_structures_mesh": [["Al to 2 Al and 2 Co; C to 1 Al and 1 Co (×2); C to 1 Co (×2); C to 1 Al", 0.0], ["Al to 2 Al and 2 Co; C to 1 Al and 1 Co; C to 1 Co (×2)", 0.48]], "structure_Å": "Al1 0.00 0.00 1.78; C2 -0.34 0.76 3.59; H3 -0.46 1.85 3.46; H4 0.61 0.63 4.14; C5 -1.51 0.21 4.43; H6 -1.43 0.64 5.44; C7 -2.86 0.64 3.85; H8 -3.69 0.33 4.50; H9 -2.92 1.74 3.73; H10 -3.02 0.19 2.86; C11 -1.45 -1.31 4.56; H12 -2.26 -1.69 5.21; H13 -1.58 -1.79 3.57; H14 -0.49 -1.65 4.98; C15 3.20 -3.23 1.81; H16 4.11 -3.58 2.31; C17 2.77 -1.85 1.88; H18 3.40 -1.12 2.39; C19 1.28 -1.81 2.13; H20 1.08 -1.52 3.19; C21 0.82 -3.23 1.88; H22 -0.08 -3.58 2.39; C23 1.98 -4.10 1.81; H24 2.00 -5.07 2.31; Al(s) -1.29 1.83 -0.05; Al(s) 1.03 -1.45 -0.05; Co(s) -1.31 -0.63 -0.19; Co(s) 1.04 1.03 -0.19; Al(s) 3.39 -4.79 -0.09; Co(s) 3.36 -2.31 -0.05; Co(s) 1.06 -3.93 -0.05"}, "doubts": ["Some of these results are doubtful; see the notes after them."], "notes_on_the_results": {"doubts": ["It had the program's warning on its electronic state: unconfirmed nonmagnetic state.", "It has a ring that lies on the slab, and holds its Al by only one carbon, so it's well on the way to splitting."]}, "run_times": ["a search for a fragment's poses with the learned potential PET-MAD (136 atoms): 2,175 s on 16 vCPUs (AMD EPYC).", "relaxations with a learned potential, and not DFT (136 atoms): 42 s on one shared H100.", "rev-vdW-DF2 relaxation of a slab, 3 runs (112 to 136 atoms): 90 to 644 s each on 16 vCPUs (AMD EPYC).", "rev-vdW-DF2 single point on a slab, with a search for lower electronic states, 3 runs (112 to 136 atoms): 39 to 2,229 s each on 16 vCPUs (AMD EPYC).", "r²SCAN+rVV10 single point on a slab, with a search for lower electronic states, 2 runs (112 to 136 atoms): 229 to 296 s each on 16 vCPUs (AMD EPYC).", "optB88-vdW single point on a slab, with a search for lower electronic states, 2 runs (112 to 136 atoms): 59 to 76 s each on 16 vCPUs (AMD EPYC).", "RPBE single point on a slab, with a search for lower electronic states, 2 runs (112 to 136 atoms): 37 to 65 s each on 16 vCPUs (AMD EPYC).", "rev-vdW-DF2 force constants of an adsorbate by finite differences in the DFT code, 4 runs (136 atoms): 865 to 1,848 s each on 16 vCPUs (AMD EPYC)."]}